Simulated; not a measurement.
{"formula": "BiScBr6", "space_group": "C2", "property": "refractive index and optical absorption", "method": {"name": "r²SCAN with spin–orbit coupling, by independent particles, with the shift that would give HSE06's gap without the coupling, and without excitons, local fields or phonons", "program": "dft", "known_error": "In our tests it missed 15 measured gaps of compounds of Tl, Pb or Bi by 0.4 eV on average, mostly too low, and eight refractive indices were 4% too high."}, "notes": ["Each transition is smeared by 0.1 eV, which limits how well an onset is placed.", "Local fields would lower the index and the absorption most for light polarised perpendicular to its layers. In our tests on four layered semiconductors, that index less the one within the layers was 0.2 to 0.6 too high, so a large birefringence may be half the real one, and a small one many times too small or of the wrong sign.", "The remaining notes are on the crystal's structure and ground state.", "Without spin–orbit coupling, the gap in r²SCAN+rVV10 of a compound of Pb, Bi or Po can be far wider than the real one, as it is in PbTe and Bi₂Te₃.", "With spin–orbit coupling a gap in r²SCAN+rVV10 is usually too narrow, so it needn't be nearer the real one than the gap without."], "values": {"refractive_index_at_long_wavelengths": 2.15, "electronic_permittivity": 4.61, "refractive_index_at_589_nm": 2.27, "refractive_index_at_589_nm_by_polarisation": {"perpendicular to the ab plane": 2.19, "along a": 2.31, "along b": 2.32}, "birefringence_at_long_wavelengths": 0.097, "birefringence_at_589_nm": 0.127, "abbe_number": 11, "onset_of_direct_absorption_at_1_per_μm_eV": 3.52, "onset_above_band_gap_eV": 0.05, "onset_of_direct_absorption_at_10_per_μm_eV": 3.56, "direct_absorption_at_589_nm_per_μm": 0, "efficiency_of_an_ideal_solar_cell_0.5_μm_thick_by_direct_absorption_percent": 1.2}, "structure": {"cell": {"a": 6.936, "b": 12.03, "c": 6.701, "beta": 110.01}, "sites": [["Bi", "2a", 0, 0, 0], ["Sc", "2a", 0, 0.3324, 0], ["Br", "4c", 0.2346, 0.1777, 0.2519], ["Br", "4c", 0.2309, 0.3322, 0.7559], ["Br", "4c", 0.2371, 0.4874, 0.2486]], "relaxed_in": "r²SCAN+rVV10", "starting_structure": "a guess, made by putting other elements into another crystal's structure, and relaxing or resizing it with learned potentials"}, "ground_state": {"method": "r²SCAN+rVV10", "program": "dft", "energy_above_hull_meV_per_atom": 3, "magnetic_order": "none"}, "notes_on_the_results": {"notes": ["Every transition is moved up by 0.82 eV, which without the coupling would make the least direct gap 4.21 eV, as in HSE06. The coupling narrows r²SCAN's least direct gap by 0.69 eV, to 2.70 eV, which the shift makes 3.52 eV. It narrows r²SCAN's band gap by 0.69 eV, and the same change turns the 4.15 eV in HSE06 into 3.46 eV.", "Up to 11 eV, the mean ε₂, smoothed by 0.1 eV, has peaks of 5.2 at 3.8 eV, 4.8 at 4.4 eV, 6.4 at 5.9 eV and 5.8 at 6.7 eV.", "Without the coupling, by the same functional and shift, absorption would reach 1 per μm at 4.21 eV, which is 0.06 eV above its band gap of 4.15 eV; the index at 589 nm would be 2.20; the Abbe number would be 15.9; a film's efficiency would be 0.0%.", "HSE06's own gap with the coupling is 3.11 eV, where this spectrum takes 3.46."]}, "run_times": {"this_property": ["r²SCAN single point, 2 runs (8 atoms): 14 s (36 k-points) and 37 s (135 k-points) on 4 vCPUs (Intel Xeon).", "r²SCAN single point with band energies, 3 runs (8 atoms, 36 k-points): from 15 s (bands at 38 k-points) to 42 s (bands at 70 k-points) on 4 vCPUs, summing to 81 s.", "HSE06 single point with band energies (8 atoms, 3×3×3 k-mesh, bands at 9 k-points): 17 s on 16 vCPUs (AMD EPYC).", "r²SCAN+SOC single point with band energies (8 atoms, 36 k-points, with a search for the band edges over many further k-points): 9 s on 16 vCPUs (AMD EPYC).", "r²SCAN+SOC single point with independent-particle optics (8 atoms, 4×4×4 k-mesh, 12×12×12 k-mesh for the optics, 170 bands): 5.6 min on 16 vCPUs (AMD EPYC).", "r²SCAN single point with independent-particle optics (8 atoms, 4×4×4 k-mesh, 12×12×12 k-mesh for the optics, 85 bands): 59 s on 16 vCPUs (AMD EPYC).", "r²SCAN single point with independent-particle optics (8 atoms, 80 k-points, 85 bands, k·p interpolation between the k-points): 82 s on 4 vCPUs (Intel Xeon).", "Together these used 2.1 vCPU-hours."]}}